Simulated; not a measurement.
{"formula": "BaAg2Se2", "space_group": "I4/mmm", "property": "band gap", "method": {"name": "HSE06, without phonons or spin–orbit coupling, but for the values that name the coupling", "program": "dft", "known_error": "In our tests on 80 compounds of Cu or Ag, HSE06 missed the measured gap by 0.35 eV on average, and was usually too narrow."}, "notes": ["HSE06's band edges were sought on its k-mesh, at points where the ground state's bands lie at or near their edges, and where its own levels pointed to a narrower gap. So a place that symmetry doesn't fix is usually taken from those bands, and is only rough.", "Coordinates of k are in the reciprocal axes of the conventional cell."], "caution": "The crystal's structure or ground state is in some doubt; see the notes after the results.", "values": {"band_gap_eV": 1.65, "gap_type": "indirect", "valence_top_at": "near k = (0.13, 0.13, 1)", "conduction_bottom_at": "Γ", "least_direct_gap_eV": 1.71, "least_direct_gap_at": "Γ", "band_gap_with_spin_orbit_eV": 1.64}, "structure": {"cell": {"a": 4.162, "c": 14.152}, "sites": [["Ag", "4d", 0, 0.5, 0.25], ["Ba", "2a", 0, 0, 0], ["Se", "4e", 0, 0, 0.3783]], "relaxed_in": "r²SCAN+rVV10", "starting_structure": "a calculated one from the Alexandria database"}, "ground_state": {"method": "r²SCAN+rVV10", "program": "dft", "energy_above_hull_meV_per_atom": 9, "band_gap_eV": 1.19, "magnetic_order": "none"}, "notes_on_the_results": {"notes": ["The gap with spin–orbit coupling is HSE06's, less the 0.01 eV that the coupling takes from the gap in r²SCAN on this structure.", "The remaining notes are on the crystal's structure and ground state.", "The crystal lies 9 meV per atom above another structure of this formula, one built by analogy with a form of BaAg₂Te₂, in space group Pnma."]}, "run_times": {"this_property": ["HSE06 single point with band energies (5 atoms, 147 k-points, bands at 4 k-points): 17 s on 16 vCPUs (AMD EPYC).", "r²SCAN single point, 2 runs (5 atoms): 6 s (72 k-points) and 14 s (400 k-points) on 4 vCPUs (AMD EPYC).", "r²SCAN single point with band energies, 3 runs (5 atoms, 72 k-points): from 7 s (bands at 17 k-points) to 10 s (bands at 54 k-points) on 4 vCPUs (AMD EPYC), summing to 24 s.", "r²SCAN+SOC single point with band energies (5 atoms, 72 k-points, with a search for the band edges over many further k-points): 6 s on 16 vCPUs (AMD EPYC).", "Together these used 9.1 vCPU-minutes.", "Of these, the runs added for a study of the band edges with spin–orbit coupling (methods run: r²SCAN, r²SCAN+SOC) used 4.5 vCPU-minutes.", "A calculation may also rest on runs that weren't added for it."]}}